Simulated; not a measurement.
{"formula": "La2Fe2O3S2", "space_group": "I4/mmm", "property": "vacancy", "of": {"defect": "Fe vacancy", "charge": 0}, "method": {"name": "r²SCAN supercell, relaxed in a fixed cell", "program": "dft", "known_error": "In 25 pure metals the vacancy's energy was 0.3 eV from the measured one on average and up to 1.1 eV off, and five vacancies other than O's in compounds with a gap were 0.2 to 1.1 eV too low; no alloy or metallic compound was checked, and of magnetic compounds only two oxides, whose O vacancies were 0.3 and 0.9 eV too high."}, "notes": ["It is in an antiferromagnetic supercell of 72 atoms that repeats every 11.0 Å.", "Only the neutral defect was calculated, though in a crystal with a gap a charged one may cost less.", "The remaining notes are on the crystal's structure and ground state.", "r²SCAN can choose the wrong magnetic order, or give one to a crystal that really has none.", "r²SCAN puts the magnetic metals Cr, Fe and Co too low in energy beside many of their compounds, so this crystal's energy above the hull may be too high."], "caution": "Some of these results are doubtful; see the notes after them.", "structure": {"cell": {"a": 4.027, "c": 18.016}, "sites": [["La", "4e", 0, 0, 0.1809], ["Fe", "4c", 0, 0.5, 0], ["O", "2a", 0, 0, 0], ["O", "4d", 0, 0.5, 0.25], ["S", "4e", 0, 0, 0.408]], "relaxed_in": "r²SCAN", "starting_structure": "a calculated one from the Open Quantum Materials Database"}, "values": {"formation_energy_with_its_atom_put_in_its_element_eV": 0.08, "the_same_with_no_atom_moved_eV": 1.42, "element_as": "ferromagnetic bcc Fe (space group Im-3m)", "change_of_net_moment_muB": 4.0}, "ground_state": {"method": "r²SCAN", "program": "dft", "energy_above_hull_meV_per_atom": 30, "magnetic_order": "antiferromagnetic"}, "notes_on_the_results": {"notes": ["Relaxing moves the nearest atoms: 2 O by 0.10 Å outwards. The only distance that shortens by 0.4 Å or more, to under 3.6 Å, is Fe–Fe, from 4.03 to 3.27 Å.", "The crystal's gap in r²SCAN is 0.64 eV, and the vacancy leaves 3.0 empty states in it, about 0.4 eV above the valence band.", "Many real oxides, nitrides and halides trap a hole on one or two anions beside a cation's vacancy, and a functional without exact exchange tends to spread it. So such a vacancy's empty levels may lie much deeper in the gap, and nothing here shows that it is a shallow acceptor.", "A learned potential (PET-OMat) gave DFT its first guess. It finds the crystal itself ready to distort, which may be its own error, so it didn't look for other minima, and one may be lower. From the undistorted crystal, DFT reached the same energy. Five further starting structures for DFT had a new bond between two of the vacancy's anions, or one anion moved into the empty site. Those gave no clearly lower form. Also relaxed: the same site from a starting structure with bonded anions, 2.76 eV higher (its largest move is S's 1.02 Å and its shortest new contact is S–S at 2.14 Å).", "The crystal lies above a mixture that has elemental Fe, so Fe's chemical potential in it may be above the element's, which would raise the energy by as much.", "The remaining notes are on the crystal's structure and ground state.", "Without a U, the gap in r²SCAN of a compound with moments on an open d shell can be several times too narrow."]}, "run_times": {"this_property": ["The learned potential PET-OMat, relaxations of a supercell with a vacancy (71 atoms, 1 defect position): 59 s on 16 vCPUs (AMD EPYC).", "r²SCAN relaxation in a fixed cell, 8 runs (8 k-points, spin-polarised): from 70 s (72 atoms, 6 steps) to 3.5 min (71 atoms, 16 steps) on 16 vCPUs, summing to 20 min.", "r²SCAN single point, 5 runs (spin-polarised): from 11 s (36 atoms, 16 k-points) to 6.1 min (71 atoms, 48 k-points) on 16 vCPUs, summing to 7.9 min.", "Together these used 7.7 vCPU-hours.", "Its runs, timed or not, include those on the perfect crystal, but not any shared ones behind its element's energy."]}}